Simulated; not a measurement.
{"formula": "C21H12", "space_group": "R3c", "property": "Bader charges", "method": {"name": "r²SCAN+rVV10, with Bader's analysis of the density", "program": "our DFT code", "known_error": "In our tests on over 100 crystals, our DFT code's and VASP's mean charges of an element differed by 0.01 e in the median, and by about 0.3 e at most, in perchlorates, where our DFT code's match a calculation with all the electrons."}, "notes": ["A Bader charge is not an oxidation state: in a salt it's usually smaller, and in an alloy it also counts how the atoms share the space.", "Our own script averages the atoms' charges, and gives any maximum of the density on a bond between two like atoms of a non-metal or metalloid to those atoms.", "The remaining notes are on the crystal's structure and ground state.", "In a crystal of molecules, the gap in r²SCAN+rVV10 was typically 35 to 45% narrower than by G₀W₀ in our tests."], "values": {"mean_charges_e": {"C": -0.03, "H": 0.05}, "mean_basin_volumes_Å3": {"C": 10.0, "H": 6.9}}, "structure": {"cell": {"a": 16.435, "c": 7.479}, "sites": [["C", "18b", 0.0098, 0.2037, 0], ["C", "18b", 0.0401, 0.223, 0.5275], ["C", "18b", 0.0449, 0.0984, 0.3787], ["C", "18b", 0.0916, 0.1857, 0.9619], ["C", "18b", 0.0985, 0.0464, 0.8787], ["C", "18b", 0.1638, 0.4371, 0.1937], ["C", "18b", 0.1853, 0.0778, 0.9609], ["H", "18b", 0.0102, 0.2243, 0.1393], ["H", "18b", 0.0137, 0.2605, 0.9165], ["H", "18b", 0.0442, 0.4506, 0.266], ["H", "18b", 0.1351, 0.371, 0.2658]], "relaxed_in": "r²SCAN+rVV10", "starting_structure": "a measured one from the Crystallography Open Database"}, "ground_state": {"method": "r²SCAN+rVV10", "program": "our DFT code", "energy_above_hull_meV_per_atom": 208, "magnetic_order": "none"}, "run_times": {"this_property": ["Our DFT code, r²SCAN+rVV10 single point with Bader charges (66 atoms, 80 k-points): 34 s on 16 vCPUs (AMD EPYC)."]}}